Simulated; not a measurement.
{"formula": "CaSe", "space_group": "Fm-3m", "property": "point defect", "of": {"defect": "As on Se's site"}, "method": {"name": "DD-RSH-CAM supercell at one k-point, with the atoms held where r²SCAN+rVV10 left them after a search in PBEsol, and corrected for its size", "program": "VASP 6.6.1, with our DFT code for the band gap and the permittivities, and pydefect 0.10.1 for the correction", "known_error": "Four deep acceptors' levels were 0.4 to 1.2 eV deeper than measured."}, "notes": ["Charges from +3 to −1 were calculated, in a supercell of 54 atoms whose images lie 12.5 Å apart. There, at one mean-value k-point, away from Γ, VASP relaxed 18 defect structures with PBEsol, and then, with r²SCAN+rVV10, the best at each charge that the defect held. A relaxation stops, often at its first step in the second functional, once it is predicted to gain under 4 meV more in the first or 8 meV in the second, and that gain is counted. One that runs out of steps may have up to 50 meV left. The size correction (after Kumagai and Oba) uses a static permittivity of 10.8.", "Each charge's spin was chosen at a k-point that splits degenerate levels, and in PBEsol unless another came close there, so a higher one may be the true one. Only the nearest neighbours are listed, so longer bonds may be left out.", "The remaining notes are on the crystal's structure and ground state.", "The gap in r²SCAN+rVV10 is typically 20 to 30% too narrow, by our tests."], "structure": {"cell": {"a": 5.908}, "sites": [["Ca", "4a", 0, 0, 0], ["Se", "4b", 0.5, 0.5, 0.5]], "relaxed_in": "r²SCAN+rVV10", "starting_structure": "a measured one from the Crystallography Open Database"}, "values": {"host_band_gap_eV": 3.61, "stable_charges": [3, 1, 0, -1], "transition_levels": [{"charges": "+3/+1", "above_valence_band_eV": 0.31, "below_conduction_band_eV": 3.3}, {"charges": "+1/0", "above_valence_band_eV": 0.71, "below_conduction_band_eV": 2.9}, {"charges": "0/-1", "above_valence_band_eV": 1.49, "below_conduction_band_eV": 2.12}]}, "ground_state": {"method": "r²SCAN+rVV10", "program": "our DFT code", "energy_above_hull_meV_per_atom": 0, "magnetic_order": "none"}, "notes_on_the_results": {"notes": ["VASP then ran DD-RSH-CAM on five of the defect's structures and on the perfect cell, with the atoms held. Those are the states that were stable in r²SCAN or might become so, and the hybrid hasn't tested any other charge. The valence-band top is the perfect cell's highest level, moved by r²SCAN's step from its k-point to the true top, and the gap of 3.6 eV is DD-RSH-CAM's by our DFT code. DD-RSH-CAM's share of exact exchange falls from 100% at short range to 20% at long range, which is the inverse of the crystal's electronic permittivity, and is half way between at 0.4 Å.", "As the Fermi level rises through the gap, the defect's charge goes from +3 to +1, then 0, then −1. (+3/+1) lies 0.31 eV above the valence-band top and 3.30 eV below the conduction-band bottom. It takes more than one electron at once (negative U), and there the charge +2 lies 0.11 eV higher. (+1/0) lies 0.71 eV above the valence-band top and 2.90 eV below the conduction-band bottom. (0/−1) lies 1.49 eV above the valence-band top and 2.12 eV below the conduction-band bottom.", "Counting from the valence-band top, the study from r²SCAN+rVV10's energies, in HSE06's gap of 3.0 eV, has (+1/0) at 0.33 eV; (0/−1) at 1.03 eV. That puts (+1/0) 2.64 eV and (0/−1) 1.93 eV below HSE06's conduction-band bottom.", "At a charge of −1, it has 6 Ca at 2.88 Å, where Se had 6 Ca at 2.95 Å. At a charge of 0, with one unpaired electron and 70% of the atoms' spin on one As, it has 6 Ca at 2.97 Å, where Se had 6 Ca at 2.95 Å. At a charge of +1, with two unpaired electrons and 67% of the atoms' spin on one As, it has 6 Ca at 3.06 to 3.09 Å, where Se had 6 Ca at 2.95 Å. At a charge of +3, it has 2 Se at 2.47 Å and 3 Ca at 2.68 to 3.01 Å, where Se had 6 Ca at 2.95 Å (of which 3 Ca are now 4.05 to 4.56 Å away), and lies 1.7 Å off the site, and one Ca atom has moved 0.8 Å away from the defect's site."]}, "run_times": {"this_property": ["Our DFT code, r²SCAN DFPT permittivity and Born charges with their ground state (2 atoms, 6×6×6 k-mesh, further k-points of its own for the field's response): 8 s on 4 vCPUs (AMD EPYC).", "Our DFT code, RPA@r²SCAN dielectric matrix at one q-point with its ground state (2 atoms, 2×2×2 k-mesh, 463 empty bands, 150 eV screening cutoff): 4 s on 4 vCPUs (AMD EPYC).", "Our DFT code, DD-RSH-CAM single point (2 atoms, 6×6×6 k-mesh): 7 s on 16 vCPUs (AMD EPYC).", "Our DFT code, r²SCAN single point, 2 runs (2 atoms): 4 s (6×6×6 k-mesh) and 4 s (9×9×9 k-mesh) on 4 vCPUs (AMD EPYC).", "Our DFT code, r²SCAN single point with band energies, 2 runs (2 atoms, 6×6×6 k-mesh): 4 s (bands at 46 k-points) and 4 s (bands at 6 k-points) on 4 vCPUs (AMD EPYC).", "Our DFT code, HSE06 single point (2 atoms, 6×6×6 k-mesh): 4 s on 16 vCPUs (AMD EPYC).", "Our DFT code, r²SCAN single point with band energies (2 atoms, 7×7×7 k-mesh, bands at 4 k-points): 4 s on 4 vCPUs (AMD EPYC).", "Our DFT code, r²SCAN DFPT Γ-point phonons, permittivity and Born charges with their ground state (2 atoms, 6×6×6 k-mesh, further k-points of its own for the field's response): 11 s on 4 vCPUs (AMD EPYC).", "pydefect, finite-size charge corrections, 24 runs: 2 to 3 s each on 4 vCPUs, summing to 56 s.", "Its runs, timed or not, include those on the perfect crystal, and the semilocal search for the defect's structures."]}}